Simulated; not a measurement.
{"property": "how strain changes a point defect's energies", "host": "B2 NiAl", "formula": "NiAl", "defect": "Ga on a site of Al", "symbol": "Ga_Al", "method": "Plane-wave PAW DFT, in a supercell of 128 sites with 6×6×6 k-points, Methfessel–Paxton smearing of 0.2 eV and the defect's own symmetry, at 0 K and without vibrations, dispersion or spin–orbit coupling. It started on that site and was rattled and relaxed, and no other site was searched. PBEsol relaxed the atoms to 0.005 eV/Å without strain, and to 0.01 at each strain of the series. r²SCAN and RPBE each moved the atoms again, without strain. Each method has its own lattice and elastic constants, and its cutoff's middle is 390 eV in PBEsol, 570 eV in r²SCAN and 390 eV in RPBE. Each relaxed cell was searched for lower electronic states of that symmetry. A strained one starts from the unstrained structure and magnetic order, so another form may come lower under strain. Dipoles come from the stress less the perfect supercell's, averaged over the defect's own symmetry.", "known_error": "On about 4×4×4 k-points the main method (PBEsol, or RPBE in Fe, Co and Ni) missed 63 measured volumes of solutes and vacancies in elemental metals by just over 25% of their mean size on average, with every clear sign right, which narrowly fails a mark that was set beforehand. It was worst in iron and for both vacancies that were checked, whose contractions came out about twice the measured ones. No compound was checked. The series' departures from straight lines depend on the k-mesh, and are unsure.", "definitions": "Strain and stress are positive in tension. The conventional cell's a lies along x and its b in the plane of x and y, and tensors are listed as xx, yy, zz, yz, xz and xy. The elastic dipole is minus the formation energy's slope in the strain, with the atoms' chemical potentials fixed. The relaxation volume is that energy's slope in the pressure, where 1 Å³ is 6.24 meV/GPa. It's the crystal's change of volume at a fixed number of sites. An atom's listed neighbours are only its nearest, and may leave out bonds that are over about a tenth longer. Under biaxial strain the crystal is a film on the named plane with a free face, and under uniaxial stress a bar along the named direction with free sides, both by linear elasticity.", "notes": [], "host_crystal": {"space_group": "Pm-3m", "a_b_c_Å": {"PBEsol": [2.862, 2.862, 2.862], "r²SCAN": [2.864, 2.864, 2.864], "RPBE": [2.916, 2.916, 2.916]}, "volume_per_atom_Å3": {"PBEsol": 11.72, "r²SCAN": 11.74, "RPBE": 12.4}, "bulk_modulus_GPa": {"PBEsol": 173, "r²SCAN": 176, "RPBE": 149}, "elastic_constants_in_PBEsol_GPa": {"C11": 225, "C12": 147, "C44": 128}}, "structure_in_PBEsol": {"point_group_within_0.04_Å": "m-3m", "in_words": "One Ga has 8 Ni at 2.48 Å, and lies on a site of Al, which in the perfect crystal has 8 neighbours at a mean 2.48 Å.", "nearest_atoms_Å": ["Ga 0.00 0.00 0.00", "Ni -1.43 -1.43 -1.43", "Ni -1.43 -1.43 1.43", "Ni 1.43 -1.43 -1.43", "Ni 1.43 -1.43 1.43", "Ni -1.43 1.43 -1.43", "Ni 1.43 1.43 -1.43", "Ni -1.43 1.43 1.43", "Ni 1.43 1.43 1.43"]}, "Bader_charges_and_volumes_in_PBEsol": "Ga +0.20 e and 12.1 Å³; the perfect host's Al +1.74 e and 6.2 Å³; the perfect host's Ni -1.74 e and 17.2 Å³", "elastic_dipole_eV": {"PBEsol": [0.2, 0.2, 0.2, 0.0, 0.0, 0.0], "r²SCAN": [0.3, 0.3, 0.3, 0.0, 0.0, 0.0], "RPBE": [0.6, 0.6, 0.6, 0.0, 0.0, 0.0]}, "relaxation_volume_Å3": {"PBEsol": 0.2, "r²SCAN": 0.3, "RPBE": 0.7}, "slopes_of_the_formation_energy": {"meV_per_%_of_biaxial_strain": {"(0 0 1)": {"PBEsol": -2, "r²SCAN": -2, "RPBE": -4}}, "meV_per_%_of_strain_under_uniaxial_stress": {"[1 0 0]": {"PBEsol": 0, "r²SCAN": -1, "RPBE": -1}}}, "agreement_of_the_methods": "Each of the defect's volumes and slopes has 3 methods. All are close to zero in every method.", "series_in_PBEsol": {"hydrostatic_pressure": {"volume_change_%": [-1.5, 0.0, 1.5], "pressure_GPa": [2.68, 0.0, -2.5], "defect": {"change_in_formation_energy_meV": [4, 0, -3], "mean_distance_from_Ga_to_its_8_nearest_Ni_Å": [2.468, 2.48, 2.493]}}, "biaxial_strain_on_(0 0 1)": {"strain_%": [-2.0, -1.0, 0.0, 1.0, 2.0], "stress_GPa": [-3.42, -1.75, 0.0, 1.86, 3.87], "volume_change_per_unit_strain": 0.69, "defect": {"change_in_formation_energy_meV": [-2, 0.0, 0, -3, -10], "mean_distance_from_Ga_to_its_8_nearest_Ni_Å": [2.469, 2.475, 2.48, 2.486, 2.491]}}, "uniaxial_stress_along_[1 0 0]": {"strain_%": [-1.0, 0.0, 1.0], "stress_GPa": [-1.16, 0.0, 1.02], "volume_change_per_unit_strain": 0.21, "defect": {"change_in_formation_energy_meV": [0, 0, -1], "mean_distance_from_Ga_to_its_8_nearest_Ni_Å": [2.478, 2.48, 2.482]}}}, "run_times": ["PBEsol relaxation, in the DFT code (128 atoms): 30 s on 32 vCPUs (AMD EPYC).", "PBEsol relaxation and search for lower states of the perfect supercell, in the DFT code (128 atoms): 56 s on 32 vCPUs (AMD EPYC).", "PBEsol relaxation and search for lower states, in the DFT code (128 atoms): 182 s on 32 vCPUs (Intel Xeon).", "PBEsol relaxations and searches for lower states under strain of the perfect supercell, in the DFT code, 3 runs (128 atoms): 116 to 393 s each on 32 vCPUs (AMD EPYC).", "PBEsol relaxations and searches for lower states under strain, in the DFT code, 3 runs (128 atoms): 361 to 796 s each on 32 vCPUs (AMD EPYC 9755, Intel Xeon).", "r²SCAN relaxation and search for lower states of the perfect supercell, in the DFT code (128 atoms): 123 s on 32 vCPUs (AMD EPYC).", "r²SCAN relaxation and search for lower states, in the DFT code (128 atoms): 570 s on 32 vCPUs (Intel Xeon).", "RPBE relaxation and search for lower states of the perfect supercell, in the DFT code (128 atoms): 76 s on 32 vCPUs (AMD EPYC).", "RPBE relaxation and search for lower states, in the DFT code (128 atoms): 99 s on 32 vCPUs (Intel Xeon)."]}